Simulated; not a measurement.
{"formula": "KPbPtBr6", "space_group": "P1", "property": "relaxed structure and formation energy", "method": {"name": "r²SCAN+rVV10", "program": "dft"}, "notes": ["A learned potential took the relaxation's first steps, and DFT finished it. No distortion of lower symmetry was looked for, except any that an order of spins or orbitals brings, so the crystal may be unstable against one.", "The values with spin–orbit coupling rest on a further run, with no atom moved and the spins started along c. All the others leave it out. In our tests on four compounds of Pb, formation energies lay 0.12 eV per atom below measured enthalpies on average without the coupling, and 0.03 below with it.", "The hull is built from a list of measured and predicted phases of these elements, in the same method. Most of those were relaxed by a learned potential and then loosely by DFT, which in a few left the potential's cell as it was.", "In our tests the cohesive energies of 22 transition metals missed by 0.4 eV per atom on average, and a compound carries its elements' errors in proportion.", "Without spin–orbit coupling, which lowers free atoms of Tl, Pb, Bi and Po, the cohesive energy is too high.", "A label such as Br1 counts that element's sites, in the structure's order.", "The formation energy is relative to bcc K, fcc Pb, fcc Pt and solid Br₂.", "Our list of phases has no other structure of this formula, so none was compared.", "Its gap is called direct or indirect in the zone of the magnetic cell, which is twice as large as the crystal's primitive cell and folds its bands.", "Without a U, the gap in r²SCAN+rVV10 of a compound with moments on an open d shell can be several times too narrow.", "The magnetic orders were compared without spin–orbit coupling, which is strong on Pt, and can change which is lowest.", "r²SCAN+rVV10 can choose the wrong magnetic order, or give one to a crystal that really has none."], "structure": {"cell": {"a": 6.328, "b": 7.086, "c": 7.26, "alpha": 61.73, "beta": 69.66, "gamma": 79.57}, "sites": [["K", "1a", 0, 0, 0], ["Pb", "1a", 0.294, 0.3414, 0.2252], ["Pt", "1a", 0.1859, 0.6677, 0.6031], ["Br", "1a", 0.413, 0.3398, 0.6196], ["Br", "1a", 0.418, 0.7478, 0.7693], ["Br", "1a", 0.4524, 0.9216, 0.1821], ["Br", "1a", 0.9053, 0.4452, 0.0353], ["Br", "1a", 0.945, 0.5731, 0.456], ["Br", "1a", 0.9537, 0.9997, 0.5707]], "relaxed_in": "r²SCAN+rVV10", "before_relaxation": {"source": "a calculated one from the Alexandria database", "space_group": "P1", "cell": {"a": 6.776, "b": 7.269, "c": 7.456, "alpha": 61.3, "beta": 69.02, "gamma": 82.13}, "sites": [["K", "1a", 0, 0, 0], ["Pb", "1a", 0.2739, 0.3542, 0.219], ["Pt", "1a", 0.1889, 0.6786, 0.5935], ["Br", "1a", 0.4048, 0.3729, 0.5913], ["Br", "1a", 0.4101, 0.7616, 0.7536], ["Br", "1a", 0.4393, 0.9576, 0.1703], ["Br", "1a", 0.9272, 0.4364, 0.034], ["Br", "1a", 0.9552, 0.575, 0.4595], ["Br", "1a", 0.9653, 0.989, 0.5786]]}}, "values": {"formation_energy_eV_per_atom": -0.909, "energy_above_hull_meV_per_atom": 69, "cohesive_energy_eV_per_atom": 3.02, "band_gap_eV": 0.7, "gap_is_direct": false, "least_direct_gap_eV": 0.87, "density_g_per_cm3": 5.69, "volume_Å3_per_atom": 29.86, "magnetic_order": "antiferromagnetic", "kind_of_order_is_decided_in_this_method": true, "net_moment_μB_per_formula_unit": 0.0, "formation_energy_with_spin_orbit_eV_per_atom": -0.874, "band_gap_with_spin_orbit_eV": 0.66, "dimensions_of_bonding": 3, "is_polar": true, "nearest_neighbours_Å": {"Pt–Br": 2.47, "Pb–Br": 3.02, "K–Br": 3.21}, "neighbours": {"K": "9 Br (7 at 3.21 to 3.41 and 2 at 3.96 to 4.05 Å) [1 more Br at 4.18 Å]", "Pb": "6 Br at 3.02 to 3.20 Å [1 more Br at 3.71 Å]", "Pt": "6 Br at 2.47 to 2.82 Å", "Br1, Br2 and Br5": "1 Pt at 2.47 to 2.48 Å, 1 Pb at 3.02 to 3.20 Å and 1 K at 3.21 to 3.35 Å", "Br3": "1 Pt at 2.78 Å, 1 Pb at 3.09 Å and 2 K at 3.30 and 3.41 Å", "Br4": "1 Pt at 2.82 Å, 1 Pb at 3.04 Å and 2 K at 3.22 and 3.96 Å", "Br6": "1 Pt at 2.49 Å, 1 Pb at 3.03 Å and 2 K at 3.23 and 4.05 Å"}, "lowest_mixture_of_other_formulas": [{"formula": "K2PtBr6", "space_group": "P4/mnc", "share_of_atoms": 0.5, "formation_energy_eV_per_atom": -1.149, "structure_is_by_analogy": true}, {"formula": "PbBr2", "space_group": "Pnma", "share_of_atoms": 0.278, "formation_energy_eV_per_atom": -1.055, "structure_is_from": "the Materials Project"}, {"formula": "PbPtBr6", "space_group": "P4_2/m", "share_of_atoms": 0.148, "formation_energy_eV_per_atom": -0.629, "structure_is_from": "our own calculations"}, {"formula": "PtBr", "space_group": "R-3m", "share_of_atoms": 0.074, "formation_energy_eV_per_atom": -0.238, "structure_is_from": "Alexandria"}], "energy_above_that_mixture_meV_per_atom": 69}, "notes_on_the_results": {"notes": ["Through its 6 Br, Pb shares edges with 3 Pt. Through its 6 Br, Pt shares edges with 3 Pb. That count leaves out K.", "Spin–orbit coupling changes the gap by at most a third, and on average narrows the direct gaps by under a third of the least one, so the bands are taken not to be inverted by it."], "on_the_method": {"known_error": "On compounds with a large volume per atom in our tests, it missed measured formation enthalpies by 0.06 eV per atom and volumes by 1.7% on average. Its competing phases and elements may have used any of our builds. Put on one zero, their energies agreed within 0.13 meV per atom in nine of ten, but about one magnetic run in fifty ended in another state."}}, "run_times": {"relaxation_and_ground_state": ["The learned potential PET-MAD, first guess at the structure, which DFT may not use (9 atoms): 12 s on 4 vCPUs (Intel Xeon).", "r²SCAN+rVV10 single point, 2 runs (9 atoms): 24 s (36 k-points, spin-polarised) and 45 s (60 k-points, light settings) on 4 vCPUs (Intel Xeon).", "r²SCAN+rVV10 single point, 19 runs (spin-polarised): from 6 s (9 atoms, 60 k-points, light settings) to 48 s (9 atoms, 6×6×6 k-mesh) on 16 vCPUs, summing to 7.4 min.", "r²SCAN+rVV10 relaxation, 2 runs (9 atoms, spin-polarised): 17 s (80 k-points, 2 steps) and 42 s (64 k-points, 8 steps) on 16 vCPUs (Intel Xeon).", "r²SCAN+rVV10 single point with band energies, 4 runs (18 atoms, spin-polarised): from 30 s (24 k-points, bands at 14 k-points) to 1.7 min (90 k-points, bands at 171 k-points) on 16 vCPUs (Intel Xeon), summing to 5.0 min.", "r²SCAN+rVV10+SOC single point with band energies, 2 runs (18 atoms, 24 k-points): 3.3 min (bands at 14 k-points) and 3.9 min (with a search for the band edges over many further k-points) on 16 vCPUs (Intel Xeon).", "Together these used 5.6 vCPU-hours."]}}